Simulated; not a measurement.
{"formula": "FeSn", "space_group": "Pmma", "property": "magnetic ground state among collinear orders", "method": {"name": "r²SCAN", "program": "our DFT code", "known_error": "On metals of V to Ni other than oxides and halides in our tests, it told rightly whether a magnet has a net moment or is an antiferromagnet in 82 of 96, made strong magnets' net moments 14% too large on average, and gave moments to 13 of 22 that have no magnetic order. Its competing phases and elements may have used any of our builds. Put on one zero, their energies agreed within 0.13 meV per atom in nine of ten, but about one magnetic run in fifty ended in another state."}, "notes": ["The moments are spins alone, and a site's is that within a sphere whose radius is about 0.4 of its atom's shortest bond.", "A label such as Fe1 counts that element's sites, in the structure's order.", "The values with spin–orbit coupling rest on a further run, with no atom moved and the spins started along c. All the others leave it out.", "Moments that are too large can reverse the polarisation's sign, as they do in iron.", "r²SCAN puts the magnetic metals Cr, Fe and Co too low in energy beside many of their compounds, so one that has been made can seem unstable, most of all where that element is among its competing phases. r²SCAN puts grey tin, the reference for Sn, about 0.1 eV per atom too far below white tin, the metal (against the real difference in Mehl et al., arXiv:2010.07168). So a metal's formation energy can be about 0.1 eV too high for each Sn atom, as our fit to measured intermetallics also finds, with a wide scatter. That changes its energy above the hull only where elemental Sn is a competing phase.", "In our tests r²SCAN made most magnetic metals' net moments too large, a few by over half. A weak moment can be several times too large, and even a large one may not be real."], "caution": "Some of these results are doubtful; see the notes after them.", "structure": {"cell": {"a": 5.072, "b": 3.997, "c": 7.292}, "sites": [["Fe", "2a", 0, 0, 0], ["Fe", "2f", 0.25, 0.5, 0.1214], ["Sn", "2e", 0.25, 0, 0.3705], ["Sn", "2f", 0.25, 0.5, 0.7607]], "relaxed_in": "r²SCAN", "starting_structure": "a calculated one from the Open Quantum Materials Database"}, "values": {"magnetic_order": "ferromagnetic", "kind_of_order_is_decided_in_this_method": true, "net_moment_μB_per_formula_unit": 2.54, "magnetisation_T": 0.8, "site_moments_μB": {"Fe1": 2.85, "Fe2": 2.56, "Sn1": -0.04, "Sn2": -0.04}, "spin_polarisation_at_fermi_level_percent": -19, "with_spin_orbit": {"sizes_of_spin_moments_μB": {"Fe": {"from": 2.52, "to": 2.83}}, "net_spin_moment_μB_per_formula_unit": 2.49}, "without_it_on_the_same_k_points": {"sizes_of_spin_moments_μB": {"Fe": {"from": 2.52, "to": 2.84}}, "net_spin_moment_μB_per_formula_unit": 2.49}, "list_of_orders": [{"order": "parallel spins", "energy_meV_per_magnetic_atom": 0}, {"order": "spins opposed in none of the Fe1–Fe2 pairs at 2.53 Å, none of the Fe2–Fe2 pairs at 3.09 Å and half at 6.08 Å", "energy_meV_per_magnetic_atom": 8.5}, {"order": "spins opposed in none of the Fe1–Fe2 pairs at 2.53 Å, none of the Fe2–Fe2 pairs at 3.09 Å and all at 6.08 Å", "energy_meV_per_magnetic_atom": 17.3}, {"order": "spins opposed in all of the Fe1–Fe2 pairs at 2.53 Å, none of the Fe2–Fe2 pairs at 3.09 Å and none at 6.08 Å", "energy_meV_per_magnetic_atom": 384}]}, "ground_state": {"method": "r²SCAN", "program": "our DFT code", "energy_above_hull_meV_per_atom": 151}, "repeats": [{"of": "relaxation and ground state", "report": ["VASP relaxed FeSn again in r²SCAN, from our DFT code's structure but with its own starting spins, with VASP's own PAW files and energies of the elements. Our DFT code's values are in brackets.", "It has space group Pmma, with a = 5.067 Å (5.072 Å), b = 4.002 Å (3.997 Å), c = 7.306 Å (7.292 Å), and no atom shifted by more than 0.006 Å within the cell.", "Formation energy: 0.152 eV per atom (0.151).", "Volume: 18.52 Å³ per atom (18.48).", "Gap: 0.00 eV (0.00).", "Net moment: 2.56 μB per formula unit (2.54).", "Largest site moment: 2.87 μB (2.85).", "Magnetism: ferromagnetic, with a net moment of 2.56 μB per formula unit (μ₀M = 0.806 T). The moments within atomic spheres, whose radii are about 0.4 of each atom's shortest bond and so grow with it, are Fe1 2.87, Fe2 2.58, Sn1 −0.04, Sn2 −0.04 μB.", "This is the lowest state found from 20 collinear starts. On the structure relaxed from parallel spins, rougher runs with fewer k-points give the states these energies in meV per Fe, by the share of pairs that are opposed: parallel, 0; none of Fe1–Fe2 at 2.52 Å, none of Fe2–Fe2 at 3.09 Å and all at 6.08 Å, +12.4; half of Fe1–Fe2 at 2.52 Å, none of Fe2–Fe2 at 3.09 Å and none at 6.08 Å, +151; all of Fe1–Fe2 at 2.52 Å, none of Fe2–Fe2 at 3.09 Å and none at 6.08 Å, +382. With each relaxed and with the full k-points, the best other state lies 14.8 meV per Fe higher. The list leaves out further states, from +155 up."], "run_times": {"this_calculation": ["VASP, r²SCAN single point, 7 runs (8 atoms, light settings): from 3.1 min (36 k-points, spin-polarised) to 17 min (224 k-points, spin-polarised) on 4 vCPUs, summing to 88 min.", "VASP, r²SCAN single point, 18 runs (spin-polarised): from 5.2 min (8 atoms, 224 k-points, light settings) to 75 min (16 atoms, 112 k-points, light settings) on 16 vCPUs, summing to 8.0 h.", "The learned potential PET-OMat, finite-difference Hessian to precondition DFT's relaxation, 6 runs: from 10 s (8 atoms) to 12 s (16 atoms) on 4 vCPUs (AMD EPYC), summing to 65 s.", "VASP, r²SCAN relaxation, 4 runs (spin-polarised): from 16 min (8 atoms, 120 k-points, 4 steps) to 80 min (16 atoms, 64 k-points, 6 steps) on 16 vCPUs (AMD EPYC), summing to 2.9 h.", "VASP, r²SCAN relaxation, 2 runs (16 atoms, spin-polarised): 37 min (160 k-points, 4 steps) and 89 min (64 k-points, 6 steps) on 32 vCPUs (AMD EPYC).", "VASP, r²SCAN single point with band energies (8 atoms, 320 k-points, bands at 165 k-points, spin-polarised): 22 min on 16 vCPUs (AMD EPYC).", "Together these used 254 vCPU-hours."]}}], "notes_on_the_results": {"notes": ["By their coarse meshes of k-points, the list's energies can be several meV off.", "The polarisation is averaged over about 0.1 eV, and is negative since it favours the minority spin.", "Another structure of this formula, a measured one (COD 1523159) in space group P6/mmm, lies 83 meV per atom below the crystal.", "This is the lowest state found from 20 collinear starts. The list's distances and energies, per Fe, are from rougher runs with fewer k-points, on the structure relaxed from parallel spins. With the two compared states relaxed and with the full k-points, the best other state of short period (spins opposed in none of the Fe1–Fe2 pairs at 2.53 Å, none of Fe2–Fe2 at 3.09 Å and all at 6.08 Å) lies 12.5 meV per Fe higher. An order that turns over less often, as with two layers up and two down, or unevenly, as with one spin in four, lies closer to parallel spins, at +6.9 meV per Fe with the full k-points, but isn't counted as the best other state. The list leaves out further states, from +154 up."]}}